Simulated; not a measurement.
{"formula": "SrNi2Sn2", "space_group": "Fddd", "property": "Mössbauer parameters", "of": {"nucleus": "119Sn"}, "method": {"name": "r²SCAN", "program": "dft", "known_error": "In our tests its isomer shifts missed 27 measured ones by 0.12 mm/s on average, and its splittings were typically a quarter off, and too large for tin(II)."}, "notes": ["The parameters are for atoms at rest. Velocities are for the γ ray of 23.87 keV. The splitting has the sign of eQVzz, for the excited level's tabulated quadrupole moment Q of −132 mb (Stone, IAEA, INDC(NDS)-0833, 2021).", "The isomer shift is against CaSnO₃ or SnO₂, from the density at the nucleus by a straight line that is fitted to the measured shifts of 27 sites. How well it ranks similar crystals hasn't been tested.", "Spin–orbit coupling is left out, which can move the gradients at and beside Sn. In our tests it moved some heavy elements' by next to nothing, and Bi's in Bi₂Se₃ by over half."], "caution": "The crystal's structure or ground state is in some doubt; see the notes after the results.", "structure": {"origin_choice": 2, "cell": {"a": 5.927, "b": 11.227, "c": 13.056}, "sites": [["Sr", "8a", 0.125, 0.125, 0.125], ["Ni", "16g", 0.125, 0.125, 0.5246], ["Sn", "16f", 0.125, 0.4342, 0.125]], "relaxed_in": "r²SCAN", "starting_structure": "a calculated one from the Alexandria database"}, "values": {"sites": {"Sn": {"isomer_shift_mm_per_s": 1.88, "quadrupole_splitting_mm_per_s": -1.82, "Vzz_1e21_V_per_m2": 21.7, "asymmetry": 0.28, "Vzz_axis": "at 81° to its shortest bond (to Ni)"}}}, "ground_state": {"method": "r²SCAN", "program": "dft", "energy_above_hull_meV_per_atom": 37, "magnetic_order": "none"}, "notes_on_the_results": {"notes": ["By Löwdin's projections, Sn's valence shell holds 1.42 s and 2.98 p electrons, of which the p orbital along the axis of Vzz holds 0.87 electrons, and the two across it 1.05 each on average. These counts move charge from anions to cations, so they compare only between sites with like neighbours, and to about 0.03 electron. In our tests an imbalance of under 0.2 electron followed the gradient poorly. In a few test crystals an s electron was worth about +3.6 mm/s of shift, and a p electron −0.4.", "The remaining notes are on the crystal's structure and ground state.", "Another structure of this formula, one from OQMD in space group P4/nmm, lies 14 meV per atom below the crystal."]}, "run_times": {"this_property": ["r²SCAN single point with electric field gradients, 2 runs (10 atoms): 18 s (864 k-points) and 20 s (2,048 k-points) on 16 vCPUs.", "r²SCAN single point (10 atoms, 480 k-points): 2.0 min on 4 vCPUs (Intel Xeon).", "Together these used 18 vCPU-minutes."]}}